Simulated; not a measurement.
{"formula": "LaZrTa3O11", "space_group": "C2", "property": "orbital make-up of the electronic states", "method": {"name": "r²SCAN, with Löwdin's projections of the states", "program": "our DFT code", "known_error": "In our tests on 61 crystals, our DFT code and VASP agreed within 0.05 eV on a centre and 1 point on a share nine times in ten, but another choice of orbitals often changes a share by 10 to 60% of itself, and typically moves a centre by 0.1 eV, or by 0.3 for an early metal's d and 0.7 for a metal's p."}, "notes": ["Our DFT code projects the states on free atoms' orbitals, made orthogonal by Löwdin's method, and our own script averages over energy, so counts and shares are approximate.", "A shell's centre is the mean energy of the middle 80% of its filled states, over all its element's atoms, and its marks are the means around their 10% and 90% points. Its count includes its share of the bonds, so a formally empty shell has one too.", "What a shell has below the lowest energy that is counted, as in the 2s bands of N, O and F, is left out, so its count can be short.", "Energies are from the valence-band top, and states are counted down to −12 eV. A shell may have gaps between its marks, so its centre is a mean and needn't be a level. Weight in a distant band can pull a mark far out, and the centre too.", "The shares of the highest filled and the lowest empty state are means over any states that are degenerate with them. Those within 0.3 eV can differ, since a flatter band nearby can outweigh that state.", "The rest of the states lies in shells that aren't named, such as most elements' outer s, or in no orbital, as between the atoms. Most metals' empty p shells aren't projected on, so their neighbours' counts and shares take in part of that weight.", "The d shell of La is wide enough to take in part of the neighbours' states, so its weight in the filled states can be too high.", "The f shell of La is empty in the free atom, so its count is mixed in from other states, and its weight in the filled states depends much on the projection.", "r²SCAN puts the empty f levels of La too low, so their share of the lowest empty states can be too high.", "These states are calculated without spin–orbit coupling, which would split Ta 5d.", "The remaining notes are on the crystal's structure and ground state.", "In a wide-gap oxide of Ti, V, Nb, Ta, Mo or W, the gap in r²SCAN is typically 0 to 15% below the measured edge of absorption, by our tests.", "With spin–orbit coupling a gap in r²SCAN is usually too narrow, so it needn't be nearer the real one than the gap without."], "values": {"filled_shells": {"La 5d": {"electrons_per_atom": 1.0, "centre_eV": -2.93, "lower_mark_eV": -4.9, "upper_mark_eV": -1.1}, "La 4f": {"electrons_per_atom": 0.2, "centre_eV": -1.85, "lower_mark_eV": -4.0, "upper_mark_eV": -0.7}, "Zr 4d": {"electrons_per_atom": 1.7, "centre_eV": -3.25, "lower_mark_eV": -5.1, "upper_mark_eV": -1.2}, "Ta 5d": {"electrons_per_atom": 2.3, "centre_eV": -3.81, "lower_mark_eV": -5.2, "upper_mark_eV": -1.7}, "O 2p": {"electrons_per_atom": 4.9, "centre_eV": -2.38, "lower_mark_eV": -4.8, "upper_mark_eV": -0.6}}, "shares_within_0.3_eV_of_the_valence_band_top_percent": {"O 2p": 95, "Ta 5d": 2, "Zr 4d": 1, "the rest": 2}, "shares_within_0.3_eV_of_the_conduction_band_bottom_percent": {"Ta 5d": 78, "O 2p": 11, "Zr 4d": 5, "La 4f": 2, "La 5d": 2, "the rest": 3}, "shares_of_the_highest_filled_state_percent": {"O 2p": 96, "Ta 5d": 1, "the rest": 2}, "shares_of_the_lowest_empty_state_percent": {"Ta 5d": 82, "O 2p": 9, "Zr 4d": 3, "La 4f": 3, "La 5d": 1, "the rest": 2}}, "structure": {"cell": {"a": 6.297, "b": 10.872, "c": 12.506, "beta": 90.22}, "sites": [["La", "2a", 0, 0, 0], ["La", "2b", 0, 0.3341, 0.5], ["Zr", "4c", 0.1778, 0.8473, 0.2485], ["Ta", "2a", 0, 0.3339, 0], ["Ta", "2b", 0, 0.9961, 0.5], ["Ta", "4c", 0.138, 0.1689, 0.2518], ["Ta", "4c", 0.1794, 0.4888, 0.2495], ["O", "4c", 0.0045, 0.0032, 0.7915], ["O", "4c", 0.0012, 0.3347, 0.2916], ["O", "4c", 0.0893, 0.1978, 0.0955], ["O", "4c", 0.0938, 0.1378, 0.4056], ["O", "4c", 0.1235, 0.5476, 0.7494], ["O", "4c", 0.1391, 0.7929, 0.7515], ["O", "4c", 0.1514, 0.4532, 0.0955], ["O", "4c", 0.1582, 0.8821, 0.4134], ["O", "4c", 0.2409, 0.8549, 0.085], ["O", "4c", 0.2459, 0.4813, 0.4047], ["O", "4c", 0.2513, 0.6623, 0.2512]], "relaxed_in": "r²SCAN", "starting_structure": "a calculated one from the Materials Project"}, "ground_state": {"method": "r²SCAN", "program": "our DFT code", "energy_above_hull_meV_per_atom": 0, "magnetic_order": "none"}, "run_times": {"this_property": ["Our DFT code, r²SCAN single point with density of states (32 atoms, 75 k-points, 500-point k-mesh for the density of states): 2.0 min on 16 vCPUs (AMD EPYC)."]}}